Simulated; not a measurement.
{"formula": "Sn3BrCl5", "space_group": "C2/m", "property": "relaxed structure and formation energy", "method": {"name": "r²SCAN+rVV10", "program": "our DFT code"}, "notes": ["The values with spin–orbit coupling rest on a further run, with no atom moved. All the others leave it out. In our tests on six compounds, our DFT code and VASP differed by 0.01 eV per atom on average in the coupling's effect on the formation energy.", "The hull is built from a list of measured and predicted phases of these elements, in the same method. Most of those were relaxed by a learned potential and then loosely by DFT, which in a few left the potential's cell as it was.", "A label such as Sn1 counts that element's sites, in the structure's order.", "The formation energy is relative to grey Sn, solid Br₂ and Cl₂ molecules.", "Our list of phases has no other structure of this formula, so none was compared.", "The gap of a halide in r²SCAN+rVV10 is typically 25 to 35% too narrow, by our tests.", "With spin–orbit coupling a gap in r²SCAN+rVV10 is usually too narrow, so it needn't be nearer the real one than the gap without."], "values": {"formation_energy_eV_per_atom": -1.083, "energy_above_hull_meV_per_atom": 75, "cohesive_energy_eV_per_atom": 3.13, "band_gap_eV": 2.38, "gap_is_direct": false, "least_direct_gap_eV": 2.55, "density_g_per_cm3": 3.58, "volume_Å3_per_atom": 31.64, "magnetic_order": "none", "formation_energy_with_spin_orbit_eV_per_atom": -1.073, "band_gap_with_spin_orbit_eV": 2.26, "least_direct_gap_with_spin_orbit_eV": 2.43, "dimensions_of_bonding": 3, "is_polar": false, "nearest_neighbours_Å": {"Sn–Cl": 2.56, "Sn–Br": 2.9}, "neighbours": {"Sn1": "4 Cl (2 at 2.80 and 2 at 2.81 Å) and 2 Br at 2.99 Å [SnCl₄Br₂ octahedron, angles 85 to 95°]", "Sn2": "4 Cl at 2.84 Å and 2 Br at 3.00 Å [SnCl₄Br₂ octahedron, angles 79 to 101°]", "Sn3": "6 Cl at 2.56 to 3.13 Å [SnCl₆ octahedron, uneven bonds, angles 78 to 105°]", "Sn4": "5 Cl at 2.56 to 3.26 Å and 1 Br at 2.90 Å", "Br": "3 Sn (1 at 2.90, 1 at 2.99 and 1 at 3.00 Å)", "Cl1": "3 Sn (1 at 2.80 and 2 at 2.89 Å)", "Cl2": "3 Sn (1 at 2.56, 1 at 2.81 and 1 at 3.26 Å, the nearest two 139° apart)", "Cl3": "3 Sn (1 at 2.56, 1 at 2.92 and 1 at 3.13 Å)", "Cl4": "3 Sn (1 at 2.81, 1 at 2.83 and 1 at 2.84 Å)"}, "lowest_mixture_of_other_formulas": [{"formula": "SnCl2", "space_group": "Pnma", "share_of_atoms": 0.667, "formation_energy_eV_per_atom": -1.218, "structure_is_from": "the Materials Project"}, {"formula": "SnBrCl", "space_group": "Pnma", "share_of_atoms": 0.333, "formation_energy_eV_per_atom": -1.038, "structure_is_from": "OQMD"}], "energy_above_that_mixture_meV_per_atom": 75}, "structure": {"cell": {"a": 12.233, "b": 9.223, "c": 10.762, "beta": 110.27}, "sites": [["Sn", "2a", 0, 0, 0], ["Sn", "2c", 0, 0, 0.5], ["Sn", "4i", 0.3321, 0, 0.8251], ["Sn", "4i", 0.357, 0, 0.316], ["Br", "4i", 0.1143, 0, 0.2944], ["Cl", "4g", 0, 0.3037, 0], ["Cl", "4i", 0.2284, 0, -0.0046], ["Cl", "4i", 0.3894, 0, 0.5637], ["Cl", "8j", 0.1581, 0.1961, 0.6758]], "relaxed_in": "r²SCAN+rVV10", "before_relaxation": {"source": "a calculated one from the Alexandria database", "space_group": "C2/m", "cell": {"a": 12.902, "b": 9.464, "c": 10.802, "beta": 113.18}, "sites": [["Sn", "2a", 0, 0, 0], ["Sn", "2c", 0, 0, 0.5], ["Sn", "4i", 0.3265, 0, 0.8351], ["Sn", "4i", 0.347, 0, 0.3304], ["Br", "4i", 0.1103, 0, 0.3026], ["Cl", "4g", 0, 0.3027, 0], ["Cl", "4i", 0.2266, 0, 0.009], ["Cl", "4i", 0.4102, 0, 0.5952], ["Cl", "8j", 0.1606, 0.1975, 0.6729]]}}, "notes_on_the_results": {"notes": ["DFT reaches this structure both by itself and after a learned potential has taken the relaxation's first steps. No distortion of lower symmetry was looked for, except any that an order of spins or orbitals brings, so the crystal may be unstable against one.", "Through their 2 Br and 4 Cl, Sn1 and Sn2 each share edges with 2 Sn, and corners with 8 Sn (Sn–Cl/Br–Sn 128 to 139°). Through its 6 Cl, Sn3 shares edges with 2 Sn, and corners with 8 Sn (Sn–Cl–Sn 98 to 160°). Through its 1 Br and 5 Cl, Sn4 shares edges with 2 Sn, and corners with 8 Sn (Sn–Cl/Br–Sn 98 to 160°).", "No moments survive from a start with parallel spins.", "The band gap is indirect, from a point near k = (0.49, 0, 0.16) to Γ. The least direct gap lies at Γ. Here k is in the reciprocal axes of the conventional cell."], "on_the_method": {"known_error": "On compounds with a large volume per atom in our tests, it missed measured formation enthalpies by 0.06 eV per atom and volumes by 1.7% on average. Its competing phases and elements may have used any of our builds. Put on one zero, their energies agreed within 0.13 meV per atom in nine of ten, but about one magnetic run in fifty ended in another state."}}, "run_times": {"relaxation_and_ground_state": ["The learned potential PET-MAD, first guess at the structure, which DFT may not use (18 atoms): 13 s on 4 vCPUs (AMD EPYC).", "Our DFT code, r²SCAN+rVV10 single point, 3 runs (18 atoms): from 7 s (18 k-points, spin-polarised) to 14 s (75 k-points) on 16 vCPUs (Intel Xeon), summing to 32 s.", "Our DFT code, r²SCAN+rVV10 single point (18 atoms, 16 k-points): 14 s on 4 vCPUs (Intel Xeon).", "Our DFT code, r²SCAN+rVV10 relaxation, 2 runs (18 atoms): 7 s (18 k-points, 9 steps) and 20 s (15 k-points, 8 steps) on 16 vCPUs.", "Our DFT code, r²SCAN+rVV10 single point with band energies, 2 runs (18 atoms, 18 k-points): 11 s (bands at 17 k-points) and 19 s (bands at 52 k-points) on 16 vCPUs (Intel Xeon).", "Our DFT code, r²SCAN+rVV10+SOC single point with band energies, 2 runs (18 atoms, 16 k-points): 33 s (bands at 11 k-points) and 47 s (with a search for the band edges over many further k-points) on 16 vCPUs (Intel Xeon).", "Together these used 47 vCPU-minutes."]}}